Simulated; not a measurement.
{"formula": "C12H16N6O20Zn", "space_group": "P-1", "property": "electric field gradients and quadrupole couplings", "method": {"name": "r²SCAN+rVV10", "program": "dft", "known_error": "In our tests on 74 crystals, 83 quadrupole couplings of various elements lay typically 10% from the measured ones, and within 25% four times in five, though small ones can be far off."}, "notes": ["The gradients are for atoms at rest. Vzz is the tensor's principal value of largest size. A coupling is the size of eQVzz/h, for the isotope's tabulated quadrupole moment Q (Stone, IAEA, INDC(NDS)-0833, 2021). A site's number counts its element's sites in the structure's order.", "Our tests had no ²H, and no ¹⁴N in a molecule. Where water or a CH₃, NH₃ or NH₄ group turns, a measured coupling is an average, and can be far smaller.", "The remaining notes are on the crystal's structure and ground state.", "In a crystal of molecules, the gap in r²SCAN+rVV10 was typically 35 to 45% narrower than by G₀W₀ in our tests."], "caution": "Some of these results are doubtful; see the notes after them.", "values": {"sites": {"Zn": {"Vzz_1e21_V_per_m2": -3.62, "asymmetry": 0.58, "isotope": "67Zn", "quadrupole_coupling_size_MHz": 10.7, "highest_NQR_line_MHz": 3.02}, "C1": {"Vzz_1e21_V_per_m2": 4.06, "asymmetry": 0.21}, "C2": {"Vzz_1e21_V_per_m2": 2.66, "asymmetry": 0.6}, "C3": {"Vzz_1e21_V_per_m2": 2.78, "asymmetry": 0.52}, "C4": {"Vzz_1e21_V_per_m2": 2.78, "asymmetry": 0.49}, "C5": {"Vzz_1e21_V_per_m2": 3.03, "asymmetry": 0.14}, "C6": {"Vzz_1e21_V_per_m2": 4.25, "asymmetry": 0.25}, "O1": {"Vzz_1e21_V_per_m2": -14.0, "asymmetry": 0.76, "isotope": "17O", "quadrupole_coupling_size_MHz": 8.67, "highest_NQR_line_MHz": 2.39}, "O2": {"Vzz_1e21_V_per_m2": -13.8, "asymmetry": 0.74, "isotope": "17O", "quadrupole_coupling_size_MHz": 8.57, "highest_NQR_line_MHz": 2.37}, "O3": {"Vzz_1e21_V_per_m2": -21.9, "asymmetry": 0.7, "isotope": "17O", "quadrupole_coupling_size_MHz": 13.6, "highest_NQR_line_MHz": 3.77}, "O4": {"Vzz_1e21_V_per_m2": -21.2, "asymmetry": 0.82, "isotope": "17O", "quadrupole_coupling_size_MHz": 13.1, "highest_NQR_line_MHz": 3.58}, "O5": {"Vzz_1e21_V_per_m2": -20.6, "asymmetry": 0.88, "isotope": "17O", "quadrupole_coupling_size_MHz": 12.7, "highest_NQR_line_MHz": 3.44}, "O6": {"Vzz_1e21_V_per_m2": -13.0, "asymmetry": 0.76, "isotope": "17O", "quadrupole_coupling_size_MHz": 8.07, "highest_NQR_line_MHz": 2.22}, "O7": {"Vzz_1e21_V_per_m2": -22.0, "asymmetry": 0.68, "isotope": "17O", "quadrupole_coupling_size_MHz": 13.6, "highest_NQR_line_MHz": 3.8}, "O8": {"Vzz_1e21_V_per_m2": -21.8, "asymmetry": 0.73, "isotope": "17O", "quadrupole_coupling_size_MHz": 13.5, "highest_NQR_line_MHz": 3.73}, "O9": {"Vzz_1e21_V_per_m2": -15.4, "asymmetry": 0.39, "isotope": "17O", "quadrupole_coupling_size_MHz": 9.51, "highest_NQR_line_MHz": 2.77}, "O10": {"Vzz_1e21_V_per_m2": -20.9, "asymmetry": 0.81, "isotope": "17O", "quadrupole_coupling_size_MHz": 12.9, "highest_NQR_line_MHz": 3.53}, "N1": {"Vzz_1e21_V_per_m2": -2.23, "asymmetry": 0.31, "Vzz_axis": "at 60° to its shortest bond (to O)", "isotope": "14N", "quadrupole_coupling_size_MHz": 1.1, "highest_NQR_line_MHz": 0.91}, "N2": {"Vzz_1e21_V_per_m2": -2.09, "asymmetry": 0.45, "Vzz_axis": "at 59° to its shortest bond (to O)", "isotope": "14N", "quadrupole_coupling_size_MHz": 1.03, "highest_NQR_line_MHz": 0.892}, "N3": {"Vzz_1e21_V_per_m2": -2.21, "asymmetry": 0.57, "Vzz_axis": "at 61° to its shortest bond (to O)", "isotope": "14N", "quadrupole_coupling_size_MHz": 1.09, "highest_NQR_line_MHz": 0.974}, "H1": {"Vzz_1e21_V_per_m2": 3.64, "asymmetry": 0.13, "isotope": "2H", "quadrupole_coupling_size_MHz": 0.251, "highest_NQR_line_MHz": 0.196}, "H2": {"Vzz_1e21_V_per_m2": 4.0, "asymmetry": 0.1, "isotope": "2H", "quadrupole_coupling_size_MHz": 0.276, "highest_NQR_line_MHz": 0.214}, "H3": {"Vzz_1e21_V_per_m2": 3.65, "asymmetry": 0.11, "isotope": "2H", "quadrupole_coupling_size_MHz": 0.252, "highest_NQR_line_MHz": 0.196}, "H4": {"Vzz_1e21_V_per_m2": 3.59, "asymmetry": 0.13, "isotope": "2H", "quadrupole_coupling_size_MHz": 0.248, "highest_NQR_line_MHz": 0.194}, "H5": {"Vzz_1e21_V_per_m2": 2.77, "asymmetry": 0.03, "isotope": "2H", "quadrupole_coupling_size_MHz": 0.192, "highest_NQR_line_MHz": 0.145}, "H6": {"Vzz_1e21_V_per_m2": 3.61, "asymmetry": 0.12, "isotope": "2H", "quadrupole_coupling_size_MHz": 0.249, "highest_NQR_line_MHz": 0.195}, "H7": {"Vzz_1e21_V_per_m2": 3.47, "asymmetry": 0.11, "isotope": "2H", "quadrupole_coupling_size_MHz": 0.24, "highest_NQR_line_MHz": 0.186}, "H8": {"Vzz_1e21_V_per_m2": 2.78, "asymmetry": 0.03, "isotope": "2H", "quadrupole_coupling_size_MHz": 0.192, "highest_NQR_line_MHz": 0.145}}}, "structure": {"cell": {"a": 7.614, "b": 8.176, "c": 8.701, "alpha": 90.31, "beta": 81.14, "gamma": 73.45}, "sites": [["Zn", "1a", 0, 0, 0], ["C", "2i", 0.2866, 0.5116, 0.6501], ["C", "2i", 0.3162, 0.6645, 0.6026], ["C", "2i", 0.4003, 0.4132, 0.7438], ["C", "2i", 0.4235, 0.3826, 0.2637], ["C", "2i", 0.4449, 0.543, 0.2033], ["C", "2i", 0.4594, 0.7187, 0.6464], ["O", "2i", 0.0159, 0.9948, 0.7561], ["O", "2i", -0.0018, 0.7422, 0.0237], ["O", "2i", 0.0664, 0.7223, 0.4732], ["O", "2i", 0.1379, 0.4213, 0.1886], ["O", "2i", 0.2511, 0.8829, 0.4376], ["O", "2i", 0.2801, 0.9135, 0.9527], ["O", "2i", 0.295, 0.1648, 0.2325], ["O", "2i", 0.3026, 0.1825, 0.6868], ["O", "2i", 0.342, 0.6342, 0.1199], ["O", "2i", 0.4107, 0.1893, 0.9026], ["N", "2i", 0.2027, 0.7628, 0.4992], ["N", "2i", 0.277, 0.3181, 0.2257], ["N", "2i", 0.3692, 0.2515, 0.7794], ["H", "2i", 0.0267, 0.3173, 0.0642], ["H", "2i", 0.0892, 0.0695, 0.7163], ["H", "2i", 0.0935, -0.0268, 0.2951], ["H", "2i", 0.1088, 0.6701, 0.0595], ["H", "2i", 0.1764, 0.4692, 0.6137], ["H", "2i", 0.3447, 1.0011, 0.9424], ["H", "2i", 0.3381, 0.8269, 0.021], ["H", "2i", 0.4812, 0.8383, 0.6086]], "relaxed_in": "r²SCAN+rVV10", "starting_structure": "a measured one from the Crystallography Open Database"}, "ground_state": {"method": "r²SCAN+rVV10", "program": "dft", "energy_above_hull_meV_per_atom": 485, "magnetic_order": "none"}, "notes_on_the_results": {"notes": ["By Löwdin's projections, N1's p orbital along the axis of Vzz holds 1.13 electrons, and the two across it 1.06 each on average; N2's p orbital along the axis of Vzz holds 1.13 electrons, and the two across it 1.06 each on average; N3's p orbital along the axis of Vzz holds 1.13 electrons, and the two across it 1.06 each on average. These counts move charge from anions to cations, so they compare only between sites with like neighbours, and to about 0.03 electron. In our tests an imbalance of under 0.2 electron followed the gradient poorly.", "Where the asymmetry is near 1, Vzz's sign and axis say little.", "The remaining notes are on the crystal's structure and ground state.", "Its volume ends 8% smaller than in the measured structure from which it began. The calculation leaves out thermal and zero-point expansion."]}, "run_times": {"this_property": ["r²SCAN+rVV10 single point with electric field gradients (55 atoms, 96 k-points): 37 s on 16 vCPUs (Intel Xeon).", "r²SCAN+rVV10 single point (55 atoms, 96 k-points): 61 s on 16 vCPUs (Intel Xeon).", "Together these used 26 vCPU-minutes."]}}